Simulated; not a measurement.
{"fragment": "H", "formula": "H", "covered_by": "I*, 6 in the cell, or 5.9 a nm²", "face": "Ru(0001)", "about": "Part of a network of reactions for the thermal atomic layer deposition of Ru on itself. The slab was cut from the crystal at rev-vdW-DF2's lattice (a = 2.711, c = 4.276 Å), and is 6.4 Å thick, with its lowest 50% of atoms held. In rev-vdW-DF2's tests of this slab with Cl, CO and an adatom, a finer k-mesh than the energies' moved an energy of adsorption by up to 0.01 eV (0.5%), a wider cell (where the site was the same) by 0.01 eV (0.6%), and more held layers by 0.07 eV (3.3%), where the percentages are of those energies' mean size.", "method": "Plane-wave PAW DFT in our DFT code. rev-vdW-DF2 made the structures and vibrations, from starts that learned potentials proposed, and r²SCAN+rVV10, optB88-vdW and RPBE are single points on those structures. optB88-vdW is close kin to rev-vdW-DF2, so their agreement shows little. RPBE has no dispersion, so it binds large fragments too weakly, to the slab and to each other. A star marks what is adsorbed. Energies are electronic, with no zero-point energy unless they say so. PET-MAD ran with D3 dispersion. The slab is Ru64, with its lowest 32 atoms held, in a cell of 1.02 nm² by 22.5 Å, with a dipole correction. Its k-mesh is 2×2 shifted for structures and 3×3 shifted for energies, which are extrapolated from a Gaussian smearing of 0.2 eV. Each energy had a search for lower electronic states. rev-vdW-DF2's also tested for a magnet, and the other methods have spin only where it found one. In a bond or a structure the slab's atoms are marked (s) and the layer's (l), and z is from the slab's highest atom under the layer alone. Atoms count as bonded within 1.22 times the sum of their covalent radii plus 0.1 Å, and hollows of different stacking aren't told apart. Wavenumbers are with the slab held still, so by the reduced mass the stretch of a bond to one of its atoms is too low, by up to about half where that atom is much the lighter. The layer is held still too, so the stretch of a heavy atom's bond to one of its light atoms can be several times too low. The layer's copies are spectators, and whatever the equation names is added to them. Every structure has that same count, which stay whole on the slab but are arranged anew, and its energy is taken against the layer alone, as its own search arranged it, which needn't be the lowest way. What is added can squeeze the spectators into the rest of a small cell, which can cost more than on a wide face at this coverage. Only a metal atom that is added, bare or in a complex, may bond to spectators, and not if one of its ligands is their like. Any other bond to one counts as another species, and so as another step. Whether such a layer would form, or last at a process's temperature, isn't tested here.", "the_layer_alone_in_rev-vdW-DF2": {"copies_by_their_bonds": {"I to 3 Ru": 6}}, "known_errors": ["Against 9 binding energies of H, O and small molecules on Ru, Rh and Ir, derived from measurements, the mean absolute error was 0.33 eV (29% of the mean size) in rev-vdW-DF2, 0.49 (43%) in r²SCAN+rVV10, 0.33 (29%) in optB88-vdW and 0.29 (25%) in RPBE. In rev-vdW-DF2, all of them were too strong. RPBE's error is mostly that of NH₃ and two alkanes, which it binds too weakly or not at all. In rev-vdW-DF2, 7 differences between them of over 0.2 eV (0.61 on average) were 25% off, and 100% had the right sign. So rev-vdW-DF2 missed our pass mark (0.2 eV and 25%, with differences under 50% off and 85% right in sign). Trends between faces are barely tested. No measured case had a halogen, a precursor or a large ligand, or was on Mo or a compound.", "That check is of clean faces. Among spectators only two values were checked, water's binding among O on Ru and CO's barrier to burning among O on Rh (with 0.44 of a layer, against the measured 0.5), and the mean absolute error was 0.18 eV (20% of the mean size) in rev-vdW-DF2, 0.33 (37%) in r²SCAN+rVV10, 0.18 (21%) in optB88-vdW and 0.27 (30%) in RPBE. These are too few for a pass.", "A lower arrangement may exist. A fragment that is no step's reactant has seldom had such a start.", "Of 161 random states and tops on covered faces, a search twice as long from another seed found one lower by over 0.1 eV for 29 (18%), by 1.12 eV at most, and only a higher one for 25. It found one for 1 of the 2 that had none.", "In 14 random cases with no spin in the narrower cells, VASP's r²SCAN+rVV10 gave the saddles' heights over their two ends within 0.008 eV of this program's on average (1.0% of their mean size), and 0.04 eV at worst."], "search": "The learned potential PET-MAD relaxed 56 starts, and then 32 changes to the lowest. Another learned potential relaxed the lowest again. DFT relaxed 5 of the proposed structures.", "reaction": "0.5 H2(g) → H*", "its_energy_eV": {"covered": {"rev-vdW-DF2": -0.36, "r²SCAN+rVV10": -0.45, "optB88-vdW": -0.31, "RPBE": -0.19, "range": "0.26 eV, 79% of their mean size (0.14 eV without RPBE)", "signs": "agree"}, "clean": {"rev-vdW-DF2": -0.62, "r²SCAN+rVV10": -0.73, "optB88-vdW": -0.56, "RPBE": -0.47}}, "rise_from_the_clean_face_eV": {"rev-vdW-DF2": 0.25, "r²SCAN+rVV10": 0.28, "optB88-vdW": 0.25, "RPBE": 0.28, "range": "0.03 eV, 11% of their mean size (0.03 eV without RPBE)", "signs": "agree"}, "in_rev-vdW-DF2": {"bonded": "H to 3 Ru", "bonded_on_the_clean_face": "H to 3 Ru", "bonds_to_the_slab_Å": {"H1–Ru(s)": [1.83, 1.9, 1.94]}, "bader_charge_e": -0.24, "work_function_eV": {"the_layer_alone": 4.43, "with_it": 4.46}, "wavenumbers_cm-1": "672 811 1240", "to_the_nearest_spectators_Å": ["H1–I(l) 3.09", "H1–I(l) 3.37", "H1–I(l) 3.98"], "structure_Å": "H1 0.00 0.00 1.03; Ru(s) -1.34 0.86 0.00; Ru(s) 0.04 -1.48 -0.04; Ru(s) 1.37 0.89 -0.01; I(l) 1.16 2.59 2.26; I(l) -2.80 1.41 2.27; I(l) 3.76 -0.32 2.30"}, "run_times": ["a search for a fragment's layers with the learned potential PET-MAD (74 atoms): 681 s on 16 vCPUs (AMD EPYC).", "anneals by molecular dynamics, and relaxations with a learned potential, and not DFT (70 atoms): 118 s on one shared H100.", "relaxations with a learned potential, and not DFT, 2 runs (70 to 71 atoms): 1 to 2 s each on one shared H100.", "rev-vdW-DF2 relaxation of a slab in our DFT code, 9 runs (70 to 71 atoms): 32 to 115 s each on 16 vCPUs (AMD EPYC, Intel Xeon).", "rev-vdW-DF2 single point on a slab in our DFT code, with a search for lower electronic states, 3 runs (70 to 71 atoms): 19 to 568 s each on 16 vCPUs (AMD EPYC, Intel Xeon).", "a search for a fragment's poses with the learned potential PET-MAD (65 atoms): 41 s on 16 vCPUs (AMD EPYC).", "a search for a fragment's poses among spectators with the learned potential PET-MAD (71 atoms): 235 s on 16 vCPUs (Intel Xeon).", "r²SCAN+rVV10 single point on a slab in our DFT code, with a search for lower electronic states, 2 runs (70 to 71 atoms): 115 to 137 s each on 16 vCPUs (AMD EPYC).", "optB88-vdW single point on a slab in our DFT code, with a search for lower electronic states, 2 runs (70 to 71 atoms): 55 to 123 s each on 16 vCPUs (AMD EPYC, Intel Xeon).", "RPBE single point on a slab in our DFT code, with a search for lower electronic states, 2 runs (70 to 71 atoms): 43 to 124 s each on 16 vCPUs (AMD EPYC, Intel Xeon).", "rev-vdW-DF2 force constants of an adsorbate by finite differences in our DFT code (71 atoms): 189 s on 16 vCPUs (AMD EPYC)."]}